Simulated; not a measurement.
{"formula": "Zr3Fe8Ga", "space_group": "R3m", "property": "Bader charges", "method": {"name": "r²SCAN, with Bader's analysis of the density", "program": "our DFT code", "known_error": "In our tests on over 100 crystals, our DFT code's and VASP's mean charges of an element differed by 0.01 e in the median, and by about 0.3 e at most, in perchlorates, where our DFT code's match a calculation with all the electrons."}, "notes": ["Sites are numbered by element in the order of the structure's list, and are given only where an element's atoms differ by 0.05 e or more.", "A Bader charge is not an oxidation state: in a salt it's usually smaller, and in an alloy it also counts how the atoms share the space.", "Our own script averages the atoms' charges, and gives any maximum of the density on a bond between two like atoms of a non-metal or metalloid to those atoms.", "Electrons between the atoms, as in an electride, count as an atom's unless the density has a maximum there.", "The remaining notes are on the crystal's structure and ground state.", "r²SCAN puts the magnetic metals Cr, Fe and Co too low in energy beside many of their compounds, so one that has been made can seem unstable, most of all where that element is among its competing phases.", "r²SCAN can give a metal moments that are too large, or that the real one lacks, and can choose the wrong order."], "values": {"mean_charges_e": {"Zr": 1.38, "Fe": -0.49, "Ga": -0.18}, "charges_of_unlike_sites_e": {"Fe1": -0.35, "Fe2": -0.62, "Fe3": -0.53, "Fe4": -0.47}, "mean_basin_volumes_Å3": {"Zr": 14.1, "Fe": 14.2, "Ga": 16.3}}, "structure": {"cell": {"a": 4.955, "c": 24.247}, "sites": [["Zr", "3a", 0, 0, 0], ["Zr", "3a", 0, 0, 0.1279], ["Zr", "3a", 0, 0, 0.5075], ["Fe", "3a", 0, 0, 0.315], ["Fe", "3a", 0, 0, 0.8152], ["Fe", "9b", 0.1666, 0.8334, 0.398], ["Fe", "9b", 0.1675, 0.8325, 0.8993], ["Ga", "3a", 0, 0, 0.6304]], "relaxed_in": "r²SCAN", "starting_structure": "a calculated one from the Open Quantum Materials Database"}, "ground_state": {"method": "r²SCAN", "program": "our DFT code", "energy_above_hull_meV_per_atom": 57, "magnetic_order": "ferrimagnetic"}, "run_times": {"this_property": ["Our DFT code, r²SCAN single point with Bader charges (12 atoms, 512 k-points, spin-polarised): 74 s on 16 vCPUs (AMD EPYC)."]}}